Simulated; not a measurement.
{"formula": "MnPtGa", "space_group": "P6_3/mmc", "property": "dilute substitutional solute", "of": {"solute": "Al"}, "method": {"name": "r²SCAN supercell, relaxed in a fixed cell and corrected for its strain", "program": "dft", "known_error": "In pure non-magnetic metals, plain r²SCAN missed 22 measured heats of solution by 0.13 eV on average and up to 0.5, 32 changes of volume by 0.6 Å³ and up to 3.8, with transition metals' the worst, and 18 bindings with a vacancy by 0.07 eV and up to 0.2, and all three heats at saturation were 0.3 to 0.7 eV too high; no compound was checked; no magnet was checked in this functional."}, "notes": ["One atom of Al took the place of one of Ga or Mn or Pt in a ferromagnetic supercell of 48 atoms that repeats every 9.3 Å, and the atoms were relaxed in the fixed cell. Each of three unlike sites was calculated.", "The values leave out spin–orbit coupling.", "The remaining notes are on the crystal's structure and ground state.", "r²SCAN can give a metal moments that are too large, or that the real one lacks, and can choose the wrong order.", "r²SCAN's large moments on Mn made several metals' volumes over 5% too large in our tests."], "structure": {"cell": {"a": 4.326, "c": 5.577}, "sites": [["Mn", "2a", 0, 0, 0], ["Pt", "2c", "1/3", "2/3", 0.25], ["Ga", "2d", "1/3", "2/3", 0.75]], "relaxed_in": "r²SCAN", "starting_structure": "a measured one from the Crystallography Open Database"}, "values": {"replaces": "Ga", "heat_of_solution_from_its_element_eV": -0.98, "chemical_potential_of_the_replaced_atom_for_that_heat_from_its_element_eV": -0.45, "heat_of_solution_at_saturation_eV": -0.01, "change_of_volume_Å3_per_solute_atom": -0.4}, "ground_state": {"method": "r²SCAN", "program": "dft", "energy_above_hull_meV_per_atom": 0, "magnetic_order": "ferromagnetic"}, "notes_on_the_results": {"notes": ["Its heat of solution on Ga is −0.98 eV, counted from fcc Al (space group Fm-3m), so dissolving it gives off heat. That is for the growth of the host that favours the solute most, with a chemical potential, counted from the element at 0 K, of −0.45 eV for Ga, in equilibrium with solid MnPt from the Materials Project. The heat would be −0.31 eV on Mn and 0.39 eV on Pt, in the growth that favours each. So those differences needn't be site preferences. The Al prefers the site of Ga to that of Mn by 0.67 eV where the host is grown poorest in Ga or Mn or Pt. At saturation the heat on Ga is −0.01 eV, with chemical potentials, counted from the elements at 0 K, of −0.84 eV for Al and −0.32 eV for Ga, in equilibrium with solid MnPtAl from the Materials Project. With little or no cost even then, it may dissolve far beyond the dilute limit, or form a compound that isn't listed.", "With the Al on Ga, relaxing moves the nearest atoms: 5 Pt by 0.03 Å inwards on average; 6 Mn by under 0.01 Å. The Al stays on the site, and as nearest neighbours has 5 Pt at 2.48 to 2.74 Å and 6 Mn at 2.87 Å. By the cell's stress and the host's bulk modulus, each atom of Al would shrink the crystal by 0.4 Å³, or 3% of a mean atom's volume. The Al has next to no moment. It leaves the crystal's net moment as it is.", "On Mn the Al would change the volume by −0.5 Å³, and has 2 Mn at 2.76 Å, 6 Pt at 2.80 to 2.82 Å and 6 Ga at 2.91 Å. On Pt it would change the volume by +1.9 Å³, and has 5 Ga at 2.53 to 2.93 Å and 6 Mn at 2.88 Å.", "No site between the atoms was calculated. Each cell was relaxed again after the Al had been pushed 0.3 Å off its place, so that no symmetry could hold it. That gained no more than 0.02 eV. A lower form may still have been missed. Zero-point motion and the entropy of vibrations are left out."]}, "run_times": {"this_property": ["Choice of a supercell: 2 s on 16 vCPUs (Intel Xeon).", "r²SCAN single point (6 atoms, 1,536 k-points, spin-polarised): 3.2 min on 4 vCPUs (Intel Xeon 6975P-C).", "r²SCAN single point, 5 runs (spin-polarised): from 44 s (6 atoms, 1,536 k-points) to 3.8 min (48 atoms, 192 k-points) on 16 vCPUs, summing to 12 min.", "r²SCAN relaxation in a fixed cell, 9 runs (48 atoms, 3×3×3 k-mesh, spin-polarised): from 51 s (4 steps) to 2.4 min (5 steps) on 16 vCPUs (AMD EPYC), summing to 13 min.", "Together these used 7.1 vCPU-hours.", "Its runs, timed or not, include those on the perfect crystal, but not any shared ones behind its elements' energies and its competing phases."]}}